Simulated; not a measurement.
{"film": "amorphous In–Zn oxide (In:Zn = 2:1)", "defect": "two H in an oxygen vacancy", "method": "Plane-wave PAW DFT in VASP 6.6.1, with the potentials In_d, Ga_d_GW, Zn, O and H, at 450 eV, in a periodic amorphous cell of about 72 metal atoms, made self-consistent at the one k-point (¼, ¼, ¼). Each run begins with a rough one in PBEsol, which in a charged cell gives a BRMIX warning, as it starts from neutral atoms. Every run is a single point at a structure that r²SCAN relaxed in our DFT code, in a cell that a learned potential had quenched. A defect's structure is a minimum from a search about one site. It needn't be the lowest there, nor its charge the stable one. The cell has one defect for about 100 O, and a uniform background cancels any charge. Its O are matched to the perfect film's by the least movement, which also names any vacant site, and a distance from the defect is from the nearest of that site and its H. r²SCAN and LAK are meta-GGAs, and HSE06 is a screened hybrid. A quadrupole coupling, as NMR sees it, is C_Q = eQV_zz/h, where V_zz is the largest principal value in size of the electric field gradient at the nucleus, with the atoms at rest and no spin. η is that tensor's asymmetry, from 0 to 1, and near 1 the sign of C_Q means little. Q is 2.85783 for ²H, −25.58 for ¹⁷O, 772 for ¹¹⁵In, 107 for ⁷¹Ga and 122 for ⁶⁷Zn, in mb (Pyykkö, Mol. Phys. 116, 1328, 2018), the last good to 8%. The cores are frozen, so their polarisation is left out. The atoms described are any H, any hydroxyl's O, the nearest metal to any H on metal and, where electrons are trapped, the nearby metal or pair of metals whose spheres gain most s electrons in r²SCAN. Beside an H, those must also match the metals that hold the electrons in our DFT code. If that leaves no O or no metal, the most changed one is added, which is that within 4 Å whose 1s level the defect moves most, up or down. In, Ga and Zn count as bonded to O within 2.65, 2.35 and 2.5 Å, and to H within 2.45, 2.2 and 2.25, and H to O within 1.3.", "film's_making": "The film is modelled by 8 cubic, periodic and stoichiometric cells of 168 atoms, with no surface and no hydrogen of their own. A learned potential cooled each from a melt, at 30 K/ps from 1,900 to 700 K, at no pressure. Most compositions were cooled more slowly, but those like this one then tend to crystallise. r²SCAN relaxed the cells to zero pressure, though a cube keeps a shear stress of about 1 GPa, and aged them: it put a vacancy (neutral, and +2) or a proton at each O, or a hydride beside each metal atom, relaxed, undid that and relaxed again, and kept any form that was over 0.04 eV lower with no O–O or metal–metal bond. A wider search can still find lower ones. A sputtered or ALD film isn't made so, and its structure may differ.", "known_errors": "Against PySCF's r²SCAN with all electrons in 11 small molecules, the gradients at In, Ga and Zn were on average 10 to 12% too small with the usual potentials, and 2 to 4% with semicore ones, which free the next s and p shells. With either they were about 4% too small at O, and 3% too large at H. In four cells of amorphous InGaZnO₄, semicore potentials raised In's by 10%, Ga's by 9% and Zn's by 4%. No value here is corrected for that. In five defects' cells with the usual potentials, a cutoff of 600 eV or four k-points moved an element's in r²SCAN by under 1% on average. No larger cell was tried, and no second code has repeated a film.", "lab_check": "Against seven measured couplings of Zn, Ga and O in crystalline oxides and hydroxides, r²SCAN's median miss was 20%, which misses our bar of 15%, LAK's 20% and HSE06's 18%. r²SCAN's were 20 to 26% too small at three Ga, 43% at the one Zn, and up to 17% too large at three O. With semicore potentials, which we tried afterwards, its median miss was 18%. We found none at In or H, or in a film.", "series": "Quadrupole couplings: pairs of H in oxygen vacancies in amorphous In–Zn oxide (In:Zn = 2:1)", "cell": {"name": "cell 8, site 105", "atoms_with_no_defect": "In48 Zn24 O96", "side_Å": 13.08, "film's_density_g/cm³": 6.48}, "charge": "+2", "hydrogen_is": "one H on metal and a hydroxyl", "metals_about_the_vacant_site_in_the_perfect_film": "In4", "atoms_within_4_Å_of_the_defect_or_described_below,_by_their_numbers_in_this_cell,_xyz_in_Å": "the vacant site: 0.29 0.17 -0.08; H 167: 0.00 0.00 0.00; H 168: -1.78 2.14 3.30; O 140: -2.01 2.63 2.48; O 94: -1.25 1.10 4.71; In 2: 0.07 -1.24 -1.40; In 10: -0.98 1.38 0.94; O 160: 0.84 0.84 2.15; In 42: 2.44 -0.21 1.03; O 153: 0.24 0.49 -2.61; O 142: 2.00 -1.67 -0.57; In 12: -2.98 4.45 3.27; In 20: 1.22 2.08 -1.60; O 124: 2.72 1.01 -0.59; O 85: -1.76 -0.23 2.10; O 122: -2.11 -1.42 -0.80; O 78: -0.12 2.84 -0.24; O 115: -1.33 4.36 4.78; In 23: -0.36 2.66 5.75; In 33: -1.64 -2.21 1.18; In 18: -0.17 -0.43 3.58; In 16: -3.84 0.13 2.27; O 157: 0.45 -2.05 2.32; O 149: -2.66 1.64 -0.40; O 82: -0.24 -3.28 -0.09; Zn 52: 0.16 4.91 3.49; O 146: 1.19 3.38 4.43; O 101: -4.80 3.39 4.37; In 24: -2.50 -0.12 5.87; O 143: -3.86 -0.61 4.23; In 3: -3.26 0.18 -1.79; O 147: -4.95 1.57 1.37; O 93: -4.43 4.38 1.76; In 45: 1.73 -3.29 0.80; Zn 56: -3.89 3.12 0.23; In 37: 2.07 1.73 3.55; O 117: -0.38 -2.42 -3.01; Zn 57: -1.77 2.99 -1.78; Zn 60: -0.76 4.59 0.34", "about_this_form": ["The film doesn't go back once this defect is undone, so its changes include a lasting rearrangement."], "nuclei": [{"nucleus": "²H of atom 167", "is": "an H on metal", "neighbours_(and_how_many_O_each_metal_has)": "In at 1.87 Å (5 O), In at 1.94 Å (5 O); nearest O at 2.45 and 2.67 Å", "C_Q_MHz": {"r²SCAN": 0.061, "LAK": 0.064, "HSE06": 0.063}, "η": {"r²SCAN": 0.15, "LAK": 0.14, "HSE06": 0.14}}, {"nucleus": "²H of atom 168", "is": "a hydroxyl's H", "neighbours_(and_how_many_O_each_metal_has)": "nearest O at 0.986 and 1.83 Å; its O has In at 2.21 Å (6 O), In at 2.23 Å (5 O)", "C_Q_MHz": {"r²SCAN": 0.23, "LAK": 0.229, "HSE06": 0.232}, "η": {"r²SCAN": 0.09, "LAK": 0.09, "HSE06": 0.09}}, {"nucleus": "¹⁷O of atom 140", "is": "a hydroxyl's O", "neighbours_(and_how_many_O_each_metal_has)": "In at 2.21 Å (6 O), In at 2.23 Å (5 O); H at 0.986 Å", "from_the_defect_Å": 0.99, "in_the_perfect_film": "Zn at 2.03 Å (4 O), In at 2.09 Å (6 O), In at 2.13 Å (6 O)", "moved_from_there_Å": 0.72, "in_the_perfect_film_in_r²SCAN": {"C_Q_MHz": -4.47, "η": 0.78}, "C_Q_MHz": {"r²SCAN": 5.75, "LAK": 5.57, "HSE06": 6.01}, "η": {"r²SCAN": 0.72, "LAK": 0.87, "HSE06": 0.66}}, {"nucleus": "¹¹⁵In of atom 2", "is": "the nearest metal to an H on metal", "neighbours": "O at 2.05, 2.12, 2.14, 2.27 and 2.45 Å; H at 1.87 Å; nearest metal Zn at 3.25 Å", "from_the_defect_Å": 1.87, "in_the_perfect_film": "O at 2.04, 2.05, 2.16, 2.16, 2.31 and 2.37 Å; nearest metal Zn at 3.18 Å", "moved_from_there_Å": 0.11, "in_the_perfect_film_in_r²SCAN": {"C_Q_MHz": -297, "η": 0.37}, "C_Q_MHz": {"r²SCAN": -218, "LAK": -219, "HSE06": -225}, "η": {"r²SCAN": 0.42, "LAK": 0.41, "HSE06": 0.43}}], "other_atoms_within_4_Å": {"columns": "the atom (and its neighbours), its distance from the defect in Å, C_Q in MHz in the perfect film in r²SCAN, the same here in r²SCAN, LAK and HSE06, and η here in r²SCAN", "rows": ["O 94 (In3) 1.83 4.92 3.83 3.55 4.04 0.66", "In 10 (5 O and 1 H, was 6 O) 1.94 185 -212 -210 -224 0.63", "O 160 (In4) 2.39 -1.16 2.03 1.86 2.15 0.08", "In 42 (5 O, was 6 O) 2.45 -86 271 268 282 0.41", "O 153 (In3) 2.56 3.80 4.55 4.07 4.91 0.51", "O 142 (In4) 2.56 1.63 1.78 1.73 1.86 0.33", "In 12 (6 O) 2.61 271 185 183 193 0.94", "In 20 (5 O, was 6 O) 2.62 166 178 178 188 0.98", "O 124 (In3Zn) 2.62 3.24 5.02 4.76 5.26 0.28", "O 85 (In4) 2.66 -2.35 -2.11 -2.06 -2.19 0.61", "O 122 (In3Zn) 2.67 2.54 2.42 2.29 -2.55 0.98", "O 78 (In2Zn2) 2.70 -3.50 4.06 3.75 4.25 0.41", "O 115 (In3Zn) 2.71 1.59 1.71 1.51 1.93 0.65", "In 23 (5 O) 2.88 97 101 100 108 0.93", "In 33 (6 O) 3.00 191 213 211 225 0.18", "In 18 (6 O) 3.05 120 -100 -99 -106 0.85", "In 16 (4 O) 3.05 -329 -333 -329 -356 0.43", "O 157 (In4) 3.13 1.89 2.32 2.15 2.46 0.45", "O 149 (In2Zn2) 3.16 -1.97 2.52 2.35 2.65 0.54", "O 82 (In3Zn) 3.29 2.82 2.98 2.83 3.08 0.56", "Zn 52 (4 O) 3.39 16.2 14.6 14.9 15.4 0.78", "O 146 (In3Zn) 3.41 -1.13 1.28 1.28 1.37 0.29", "O 101 (In2Zn2) 3.44 1.94 1.78 1.62 1.94 0.36", "In 24 (6 O, was 5 O) 3.50 -164 -135 -135 -141 0.14", "O 143 (In3) 3.57 4.35 4.36 4.14 4.57 0.21", "In 3 (5 O) 3.72 -161 -170 -169 -183 0.53", "O 147 (In2Zn2) 3.75 4.20 -4.12 -3.97 -4.30 0.97", "O 93 (In2Zn2) 3.80 -2.62 -2.80 -2.54 -3.06 0.51", "In 45 (6 O) 3.80 214 197 194 206 0.93", "Zn 56 (5 O) 3.85 -14.4 -15.3 -15.7 -15.9 0.80", "In 37 (5 O) 3.88 352 319 315 334 0.60", "O 117 (In3Zn) 3.88 3.10 3.50 3.18 3.74 0.32", "Zn 57 (5 O) 3.89 -21.6 23.0 23.5 23.2 0.65", "Zn 60 (4 O) 3.98 -21.5 44.0 44.7 44.4 0.63"]}, "run_times": ["r²SCAN ground state, with core levels and field gradients, in VASP, 2 runs (168 to 169 atoms): 753 to 876 s each on 16 vCPUs (AMD EPYC, Intel Xeon).", "LAK ground state, with core levels and field gradients, in VASP (169 atoms): 1,115 s on 16 vCPUs (AMD EPYC).", "HSE06 ground state, with core levels and field gradients, in VASP (169 atoms): 3,318 s on 16 vCPUs (AMD EPYC)."]}